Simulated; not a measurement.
{"formula": "KTlRuCl6", "space_group": "C2", "property": "band gap", "method": {"name": "HSE06, without phonons or spin–orbit coupling", "program": "dft", "known_error": "In our one test on a magnet of a 4d or 5d metal HSE06's gap was about 2 eV wider than the measured one, and in 44 magnetic insulators of 3d metals it missed by 0.7 eV on average."}, "notes": ["Whether the gap is direct is judged in the zone of the magnetic cell, which is twice as large as the crystal's primitive cell and folds its bands.", "Spin–orbit coupling, which is left out, may change this gap.", "The remaining notes are on the crystal's structure and ground state.", "The magnetic orders were compared without spin–orbit coupling, which is strong on Ru, and can change which is lowest.", "r²SCAN+rVV10 can choose the wrong magnetic order, or give one to a crystal that really has none."], "caution": "The crystal's structure or ground state is in some doubt; see the notes after the results.", "structure": {"cell": {"a": 8.097, "b": 10.029, "c": 6.699, "beta": 101.46}, "sites": [["K", "2a", 0, 0, 0], ["Tl", "2b", 0, 0.312, 0.5], ["Ru", "2a", 0, 0.5667, 0], ["Cl", "4c", 0.1537, 0.5673, 0.7382], ["Cl", "4c", 0.1744, 0.7288, 0.1819], ["Cl", "4c", 0.1798, 0.4034, 0.1739]], "relaxed_in": "r²SCAN+rVV10", "starting_structure": "a calculated one from the Alexandria database"}, "values": {"band_gap_eV": 1.61, "gap_type": "indirect", "least_direct_gap_eV": 1.67, "band_gap_with_spin_orbit_eV": null}, "ground_state": {"method": "r²SCAN+rVV10", "program": "dft", "energy_above_hull_meV_per_atom": 100, "band_gap_eV": 0.43, "band_gap_with_spin_orbit_eV": 0.4, "magnetic_order": "antiferromagnetic"}, "notes_on_the_results": {"notes": ["HSE06 with spin–orbit coupling isn't set up here for magnets. The change that the coupling makes in r²SCAN+rVV10 would leave a gap of 1.58 eV, but what it does to this partly filled shell there needn't hold in HSE06.", "The remaining notes are on the crystal's structure and ground state.", "The crystal's relaxation began in space group P312 with 9 atoms in the primitive cell, and didn't keep that symmetry."]}, "run_times": {"this_property": ["HSE06 single point with band energies (18 atoms, 18 k-points, bands at 6 k-points, spin-polarised): 1.9 min on 16 vCPUs (Intel Xeon)."]}}